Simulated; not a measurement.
{"formula": "FrFe2F6", "space_group": "I4_1/amd", "property": "magnetic ordering temperature, exchange couplings and magnons", "method": {"name": "r²SCAN linear response, with a classical Monte Carlo", "program": "The DFT code and UppASD 6.0.2"}, "notes": ["The spins are turned slightly, with all the electrons free to relax, and the energy is mapped on E = −Σ J e·e over pairs of unit vectors, so a positive J favours parallel spins.", "The magnons are from linear spin-wave theory without anisotropy.", "The response leaves out the U with which the crystal was relaxed.", "The Curie–Weiss temperature is much rougher than an ordering temperature, and can have the wrong sign where couplings compete.", "A coupling's neighbours are the number of such pairs that an atom of its first site has, on average.", "An element's sites are numbered as they come in the structure.", "The values leave out spin–orbit coupling.", "The remaining notes are on the crystal's structure and ground state.", "Nearly all the compounds of Fr from which the hull is built are copies of like elements' compounds, so a missing competing phase is likelier than usual.", "r²SCAN+U can choose the wrong magnetic order, or give one to a crystal that really has none.", "With a U, an order of the d orbitals can distort a crystal far more than it really does."], "caution": "Some of these results are doubtful; see the notes after them.", "values": {"neel_temperature_K": 109, "mean_field_temperature_K": 180, "curie_weiss_temperature_K": -220, "model_keeps_the_order": true, "magnon_bandwidth_meV": 23, "fastest_magnon_speed_km_per_s": 9.5, "slowest_magnon_speed_km_per_s": 6.4, "mean_spins_with_what_they_induce_μB": {"Fe": 4.45}, "chief_couplings": [{"pair": "Fe–Fe", "distance_Å": 3.72, "neighbours": 2, "spins": "parallel", "J_meV": -3.2}, {"pair": "Fe–Fe", "distance_Å": 3.74, "neighbours": 4, "spins": "opposed", "J_meV": -12.9}, {"pair": "Fe–Fe", "distance_Å": 7.43, "neighbours": 2, "spins": "parallel", "J_meV": 0.43}, {"pair": "Fe–Fe", "distance_Å": 7.43, "neighbours": 2, "spins": "parallel", "J_meV": -0.01}]}, "structure": {"origin_choice": 2, "cell": {"a": 7.43, "c": 10.623}, "sites": [["Fr", "4a", 0, 0.75, 0.125], ["Fe", "8d", 0, 0, 0.5], ["F", "8e", 0, 0.25, 0.1829], ["F", "16g", 0.3095, 0.5595, 0.875]], "relaxed_in": "r²SCAN+U (U = 2.5 eV on Fe)", "starting_structure": "a guess, made by putting other elements into another crystal's structure, with its cell estimated from like compounds, by learned potentials and a fit to DFT's volumes"}, "ground_state": {"method": "r²SCAN+U", "program": "dft", "energy_above_hull_meV_per_atom": 14, "magnetic_order": "antiferromagnetic"}, "notes_on_the_results": {"notes": ["An oxide or a halide without a gap is often a false metal, whose couplings can be far from the real crystal's.", "In this calculation it has a gap of only 0.08 eV. That is judged on a k-mesh, between whose points so narrow a gap may close. The moment on F1 (0.15 μB) counts as induced, and not as a spin. Induced moments are by Hirshfeld's partitioning.", "All of one atom's couplings add up to: Fe +46.5 meV. In such a sum each counts as positive where it favours this order. The model fades them out between 7 and 14 Å, and each sum is of the faded ones, though the chief couplings are given whole. In the model, parallel spins lie 52 meV per spin above this order, with the structure held.", "In the model this order is stable against every small turn, so no spiral, canting or other order lies lower.", "The response is on a k-mesh of 343 points, with a smearing of 0.1 eV. The DFT code warned that this smearing is too wide for a gap on that mesh, so the couplings may be far from those at 0 K.", "The remaining notes are on the crystal's structure and ground state.", "The crystal's structure is within 0.1 Å of space group Fd-3m.", "The crystal's relaxation began in space group Fd-3m with 18 atoms in the primitive cell, and didn't keep that symmetry.", "The crystal lies 14 meV per atom above another structure of this formula, one built by analogy with a form of CsFe₂F₆, in space group Pnma.", "The crystal comes out as a metal with its U, which suits insulators: a U favours moments, and an order of charges or orbitals that would open a gap can be missed."]}, "run_times": {"this_property": ["r²SCAN single point (18 atoms, 72 k-points, spin-polarised, light settings): 2.2 min on 4 vCPUs (Intel Xeon).", "r²SCAN single point with exchange couplings (18 atoms, 7×7×7 k-mesh, spin-polarised): 10 min on 16 vCPUs (Intel Xeon).", "UppASD, classical Heisenberg Monte Carlo temperature scan with the model's ground state and spin waves (4 spins and 324 couplings per cell, supercells of some thousands of spins): 79 s on 2 vCPUs (AMD EPYC).", "Together these used 2.9 vCPU-hours."]}}